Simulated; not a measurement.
{"formula": "Cd2SnSiAs4", "space_group": "I-4", "property": "point defect", "of": {"defect": "Co on Sn's site"}, "method": {"name": "HSE06 supercell at one k-point, with the atoms held where r²SCAN+rVV10 left them after a search in PBEsol, and corrected for its size", "program": "VASP 6.6.1, with our DFT code for the band gap and the permittivities, our DFT code for the step to the valence-band top, and pydefect 0.10.1 for the correction", "known_error": "Twelve levels of V to Ni in five semiconductors, none an oxide or halide, lay 0.2 eV too near the valence band on average and up to 0.75. Any check of this hybrid's levels against measurement, here or in the notes, used r²SCAN's step from the supercell's highest filled level to the valence-band top. None was repeated with the hybrid's own step, which is used here. That step is calculated in our DFT code, and is taken to be the same in VASP."}, "notes": ["Charges from +3 to −3 were calculated, in a supercell of 48 atoms whose images lie 11.1 Å apart. There, at one mean-value k-point, away from Γ, VASP relaxed 31 defect structures with PBEsol, and then, with r²SCAN+rVV10, the best at each charge that the defect held. A relaxation stops, often at its first step in the second functional, once it is predicted to gain under 4 meV more in the first or 8 meV in the second, and that gain is counted. One that runs out of steps may have up to 50 meV left. The size correction (after Kumagai and Oba) uses a static permittivity of 15.1 to 15.3 by axis.", "Where Co has a partly filled d or f shell, its levels are less sure, since its structures and spins are r²SCAN's, and a hybrid too can misplace such a shell.", "Only the nearest neighbours are listed, so longer bonds may be left out."], "caution": "Some of these results are doubtful; see the notes after them.", "values": {"host_band_gap_eV": 0.91, "stable_charges": [0, -1, -2], "transition_levels": [{"charges": "0/-1", "above_valence_band_eV": null, "below_conduction_band_eV": null}, {"charges": "-1/-2", "above_valence_band_eV": 0.53, "below_conduction_band_eV": 0.38}]}, "structure": {"cell": {"a": 6, "c": 11.447}, "sites": [["Cd", "2a", 0, 0, 0], ["Cd", "2c", 0, 0.5, 0.25], ["Sn", "2b", 0, 0, 0.5], ["Si", "2d", 0, 0.5, 0.75], ["As", "8g", 0.2279, 0.2697, 0.6333]], "relaxed_in": "r²SCAN+rVV10", "starting_structure": "a calculated one, made by putting other elements into a structure from the Materials Project or the Crystallography Open Database and relaxing it with the learned potential PET-OMat"}, "ground_state": {"method": "r²SCAN+rVV10", "program": "our DFT code", "energy_above_hull_meV_per_atom": 2, "magnetic_order": "none"}, "notes_on_the_results": {"notes": ["VASP then ran HSE06 on five of the defect's structures and on the perfect cell, with the atoms held. Those are the states that were stable in r²SCAN or might become so, and the hybrid hasn't tested any other charge. The valence-band top is the perfect cell's highest level, moved by HSE06's own step from its k-point to the true top, and the gap of 0.9 eV is HSE06's by our DFT code. These values leave out spin–orbit coupling, which narrows the ground state's gap by 0.07 eV. The step from the perfect cell's highest filled level to the valence-band top is 0.31 eV, by two HSE06 runs in our DFT code on r²SCAN+rVV10's structures: the perfect supercell at its one k-point, and the crystal's own cell on a k-mesh. Having only one k-point shifts that level, usually downwards through the exact exchange, and counting the step from it cancels that error.", "A carrier is widely spread in the hybrid. In so small a cell its exchange with itself and the size correction then make its level too deep, so that isn't settled. In our tests such acceptors came out 0.15 to 0.35 eV deeper than measured.", "As the Fermi level rises through the gap, the defect's charge goes from 0 to −1, then −2. (0/−1) isn't settled, and came out 0.14 eV above the valence-band top and 0.77 eV below the conduction-band bottom. (−1/−2) lies 0.53 eV above the valence-band top and 0.38 eV below the conduction-band bottom. No positive state was found to be stable in the gap.", "Counting from the valence-band top, the study from r²SCAN+rVV10's energies, in the same gap, has (+1/0) at 0.09 eV; (0/−1) at 0.35 eV; (−1/−2) at 0.68 eV.", "At a charge of −1, with two unpaired electrons and 86% of the atoms' spin on one Co, it has 4 As at 2.36 Å, where Sn had 4 As at 2.61 Å. At a charge of −2, with three unpaired electrons and 91% of the atoms' spin on one Co, it has 4 As at 2.36 Å, where Sn had 4 As at 2.61 Å. At a charge of 0, with one unpaired electron and 73% of the atoms' spin on one Co, it has 4 As at 2.32 to 2.35 Å, where Sn had 4 As at 2.61 Å.", "In HSE06 some of the charge is in a band at a charge of +2, so that state is left out.", "At a charge of 0, HSE06 leaves a force of 0.7 eV/Å, net of any in the perfect cell, on an atom, so that state might gain up to some tenths of an eV by relaxing. At a charge of 0 and −1 a carrier has a wide orbital, which in so small a cell gains up to 0.11 eV too much by exchange with itself, so it may be bound that much less.", "The remaining notes are on the crystal's structure and ground state.", "At its size, the gap in r²SCAN+rVV10 is typically 20 to 40% too narrow, by our tests, and can be under half the real one."]}, "run_times": {"this_property": ["Our DFT code, r²SCAN single point, 2 runs (8 atoms): 10 s (4×4×4 k-mesh) and 17 s (200 k-points) on 4 vCPUs (AMD EPYC).", "Our DFT code, r²SCAN single point with band energies, 3 runs (8 atoms, 5×5×5 k-mesh): from 9 s (bands at 4 k-points) to 34 s (bands at 97 k-points) on 4 vCPUs (AMD EPYC), summing to 54 s.", "Our DFT code, HSE06 single point with band energies (8 atoms, 75 k-points, bands at 3 k-points): 76 s on 16 vCPUs (AMD EPYC).", "Our DFT code, r²SCAN DFPT Γ-point phonons, permittivity and Born charges with their ground state (8 atoms, 200 k-points, further k-points of its own for the field's response): 2.5 min on 16 vCPUs (AMD EPYC).", "pydefect, finite-size charge corrections, 39 runs: 2 to 4 s each on 4 vCPUs, summing to 89 s.", "Our DFT code, HSE06 single point of the perfect supercell for the step to the valence-band top (48 atoms, 1 k-point): 93 s on 16 vCPUs (Intel Xeon).", "Our DFT code, HSE06 single point with band edges for the step to the valence-band top (8 atoms, 125 k-points): 9 s on 16 vCPUs (Intel Xeon).", "Its runs, timed or not, include those on the perfect crystal, and the semilocal search for the defect's structures."]}}